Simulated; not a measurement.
{"formula": "ZrCr2", "space_group": "Fd-3m", "property": "relaxed structure and ground state", "method": {"name": "OFR2", "program": "VASP 6.6.1", "in_general": "The crystal is relaxed with density functional theory in VASP, a plane-wave PAW code, using OFR2, a meta-GGA functional that takes the density's Laplacian in place of the orbitals' kinetic energy, with spin. DFT starts from a learned potential's guess (PET-MAD or PET-OMat) where that lies near the starting structure, and from the starting structure too where the guess goes far. A few collinear magnetic orders are tried wherever a moment survives, and the relaxation keeps the starting symmetry unless such an order lowers it. All this is at 0 K, for perfectly ordered crystals, without zero-point energy, spin–orbit coupling, a Hubbard U or long-range dispersion forces. VASP gives the energies, forces and stresses, and our own optimiser moves the atoms and the cell, with the stress corrected for the finite cutoff. In our tests 14 of 17 magnets with up to four atoms gave a result, for 4 to 38 core-hours each, and most larger ones hadn't after three hours on 16 CPUs. Its stress missed its energy's slope by enough to move the volumes of elemental H, Mn and Fe by 4 to 5%, and its forces on Zr were noisy by up to 0.08 eV/Å. Two elements that it doesn't take here converged in it to energies that seem too low by over 0.1 eV per atom, and a compound could do the same.", "caveats": ["In our tests this functional took one or more elements, which it isn't run on, to energies that seem too low by over 0.1 eV per atom. A compound could do the same."]}, "structure": {"origin_choice": 2, "cell": {"a": 7.084}, "sites": [["Zr", "8a", 0.125, 0.125, 0.125], ["Cr", "16d", 0.5, 0.5, 0.5]], "relaxed_in": "OFR2", "starting_structure": "a measured one from the Crystallography Open Database", "before_relaxation": {"space_group": "Fd-3m", "origin_choice": 2, "cell": {"a": 7.215}, "sites": [["Zr", "8a", 0.125, 0.125, 0.125], ["Cr", "16d", 0.5, 0.5, 0.5]]}}, "values": {"volume_Å3_per_atom": 14.81, "density_g_per_cm3": 7.3, "formation_energy_eV_per_atom": 0.012, "band_gap_eV": 0.0, "magnetic_order": "none"}, "measured": ["Measured at an unlisted temperature: a = 7.215 Å (Doklady Akademii Nauk SSSR 161, 1378, 1965; COD 1524738). The relaxed volume is 5.3% smaller."], "notes_on_the_results": {"notes": ["Relaxed ZrCr₂: space group Fd-3m, 6 atoms in the primitive cell, 14.81 Å³ per atom, 7.30 g/cm³", "Neighbours: Zr has 12 Cr at 2.94 Å and 4 Zr at 3.07 Å. Cr has 6 Cr at 2.50 Å and 6 Zr at 2.94 Å [icosahedron].", "Formation energy: 0.012 eV per atom, from hcp Zr (space group P6_3/mmc) and antiferromagnetic bcc Cr (space group Im-3m).", "Magnetism: no moments. No lower state came from starting with parallel or opposed spins.", "Band gap (OFR2): none, so it is a metal. The density of states at the Fermi level, averaged over about 0.1 eV, is 0.58 per eV per atom."]}, "run_times": {"this_calculation": ["VASP, OFR2 single point, 9 runs (6 atoms): from 19 min (7×7×7 k-mesh, light settings) to 63 min (6×6×6 k-mesh, spin-polarised, light settings) on 4 vCPUs (AMD EPYC), summing to 5.9 h.", "VASP, OFR2 single point, 3 runs (12 atoms, spin-polarised, light settings): from 39 min (216 k-points) to 85 min (256 k-points) on 16 vCPUs, summing to 3.5 h.", "The learned potential PET-OMat, finite-difference Hessian to precondition DFT's relaxation (6 atoms): 7 s on 4 vCPUs (Intel Xeon).", "VASP, OFR2 relaxation (6 atoms, 6×6×6 k-mesh, 3 steps): 22 min on 4 vCPUs (AMD EPYC).", "VASP, OFR2 single point, with its SCF unconverged (12 atoms, 216 k-points, spin-polarised, light settings): 78 min on 16 vCPUs (AMD EPYC).", "VASP, OFR2 single point, with its SCF unconverged, 8 runs (spin-polarised, light settings): from 73 min (6 atoms, 6×6×6 k-mesh) to 3.1 h (12 atoms, 108 k-points) on 4 vCPUs (AMD EPYC), summing to 18 h.", "VASP, check of an input that wasn't run, unfinished: 2 s on 16 vCPUs (AMD EPYC).", "VASP, check of an input that wasn't run, unfinished, 4 runs: 2 s each on 4 vCPUs (AMD EPYC), summing to 8 s.", "VASP, OFR2 single point with band energies (6 atoms, 8×8×8 k-mesh, bands at 68 k-points): 27 min on 4 vCPUs (AMD EPYC).", "Together these used 177 vCPU-hours."]}}